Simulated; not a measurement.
{"formula": "Sc2AsTe", "space_group": "R-3m", "property": "orbital make-up of the electronic states", "method": {"name": "r²SCAN, with Löwdin's projections of the states", "program": "our DFT code", "known_error": "In our tests on 61 crystals, our DFT code and VASP agreed within 0.05 eV on a centre and 1 point on a share nine times in ten, but another choice of orbitals often changes a share by 10 to 60% of itself, and typically moves a centre by 0.1 eV, or by 0.3 for an early metal's d and 0.7 for a metal's p."}, "notes": ["Our DFT code projects the states on free atoms' orbitals, made orthogonal by Löwdin's method, and our own script averages over energy, so counts and shares are approximate.", "A shell's centre is the mean energy of the middle 80% of its filled states, over all its element's atoms, and its marks are the means around their 10% and 90% points. Its count includes its share of the bonds, so a formally empty shell has one too.", "Energies are from the Fermi level, and states are counted down to −17 eV. A shell may have gaps between its marks, so its centre is a mean and needn't be a level. Weight in a distant band can pull a mark far out, and the centre too.", "Densities of states are of both spins, and are converged to about 5%, except beside narrow peaks and in dips. Those at the Fermi level are averaged over about 0.1 eV, so beside a steep edge they take in its tail.", "The rest of the states lies in shells that aren't named, such as most elements' outer s, or in no orbital, as between the atoms. Most metals' empty p shells aren't projected on, so their neighbours' counts and shares take in part of that weight.", "The d shell of Sc is wide enough to take in part of the neighbours' states, so its weight in the filled states and at the Fermi level can be too high.", "These states are calculated without spin–orbit coupling, which would split Te 5p."], "caution": "The crystal's structure or ground state is in some doubt; see the notes after the results.", "values": {"filled_shells": {"Sc 3d": {"electrons_per_atom": 1.9, "centre_eV": -2.93, "lower_mark_eV": null, "upper_mark_eV": -0.3}, "As 4s": {"electrons_per_atom": 1.6, "centre_eV": -11.57, "lower_mark_eV": -12.0, "upper_mark_eV": -10.9}, "As 4p": {"electrons_per_atom": 4.1, "centre_eV": -3.5, "lower_mark_eV": -5.2, "upper_mark_eV": -2.5}, "Te 5s": {"electrons_per_atom": 1.7, "centre_eV": -12.4, "lower_mark_eV": -13.0, "upper_mark_eV": -11.4}, "Te 5p": {"electrons_per_atom": 4.7, "centre_eV": -4.02, "lower_mark_eV": -5.5, "upper_mark_eV": -2.5}}, "states_at_the_fermi_level_per_eV_per_atom": 0.47, "mean_states_per_eV_per_atom_in_ranges_from_the_fermi_level": {"−1.5 to 0 eV": 0.18, "−0.3 to 0 eV": 0.42, "0 to 0.3 eV": 0.52, "0 to 1.5 eV": 0.98}, "shares_at_the_fermi_level_percent": {"Sc 3d": 87, "Te 5p": 4, "As 4p": 3, "the rest": 6}, "states_at_the_fermi_level_per_eV_per_atom_of_its_element": {"Sc 3d": 0.82, "As 4s": 0.004, "As 4p": 0.053, "Te 5s": 0.004, "Te 5p": 0.078}}, "structure": {"cell": {"a": 3.982, "c": 20.041}, "sites": [["Sc", "6c", 0, 0, 0.2621], ["As", "3a", 0, 0, 0], ["Te", "3b", 0, 0, 0.5]], "relaxed_in": "r²SCAN", "starting_structure": "a calculated one from the Alexandria database"}, "ground_state": {"method": "r²SCAN", "program": "our DFT code", "energy_above_hull_meV_per_atom": 38, "magnetic_order": "none"}, "notes_on_the_results": {"notes": ["Part of Sc 3d lies far down, among the s bands, which pull its lower mark down to −7.7 eV, so that isn't given as a value.", "Within 1.5 eV of the Fermi level the density of states, per eV and atom and averaged over about 0.1 eV, is highest (2.32) at the upper end of that range. Within 1.5 eV of the Fermi level it is lowest (0.032) at −1.25 eV.", "The remaining notes are on the crystal's structure and ground state.", "The crystal lies 38 meV per atom above another structure of this formula, one built by analogy with a form of Sc₂AsSe, in space group P6_3/mmc."]}, "run_times": {"this_property": ["Our DFT code, r²SCAN single point with density of states (4 atoms, 11×11×11 k-mesh, 19×19×19 k-mesh for the density of states): 15 s on 16 vCPUs (AMD EPYC)."]}}